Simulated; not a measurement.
{"material": "amorphous SiO₂/largely crystalline HfO₂ with an oxide layer of 75% Ca and 25% Sr", "family": "dipole layers between amorphous silica and largely crystalline hafnia", "design": {"dopant": "Sr", "codopant": "Ca", "share": 75}, "added_cations_1e14_per_cm2": {"Ca": 5.44, "Sr": 1.81}, "method": "Learned potentials made this structure. NEP89 quenched the two films, and PET-MAD relaxed them, and then, with every mass set to 25 u, melted the middle of the stack at 5000 K, held it at 3200 K for 4.5 ps, cooled it to 1400 K in 9 ps and then to 100 K, and relaxed it. r²SCAN at 500 eV (PAW, Γ point, dipole correction) then relaxed it for up to 12 steps, towards 0.12 eV/Å. Atoms tagged 0 stayed where the potentials put them, and those tagged 2 moved as one body. The undoped stacks' and crystalline oxides' values were calculated beforehand in the DFT code, with the same PAW files. A threshold shift is the vacuum step of a blank, which is the same stack with a layer of HfO₂, less this stack's.", "check_against_measurements": "This method missed its check: for six elements, differences between mean shifts were 0.32 V off, where 0.25 was allowed and predicting no change gives 0.44. That supports a large change's direction, and not its size. The other quantities are unchecked. No measured shift was compared for Ca. Measured with Sr alone, in other stacks: the most negative of five caps of unknown dose (Kirsch et al., Applied Physics Letters, 2008), whose shifts were 0.25 to 0.6 V in size (Sivasubramani et al., VLSI Symposium 2007).", "limits": "There is no silicon channel, gate metal or fixed charge, and the layer was put at the interface by hand. The potentials have no explicit long-range electrostatics. PET-MAD's energies favour large dipoles more than r²SCAN's do, so it probably exaggerates differences between layers. The slab's free faces can set its gap. The melt's height is fixed by an assumed volume for each oxide, which the added thickness mostly repeats.", "note": "This is one small glass. Its step scatters from glass to glass by 0.6 to 1.2 V, depending on the layer, so only the mean of many is a prediction. A state's shares are as the DFT code divides it among the atoms, and another division would give other shares.", "zero_of_the_shifts": "The blank only adds HfO₂ to HfO₂, which should shift nothing, yet its vacuum step lies 0.26 ± 0.05 V from that of the stack with no layer, for an unknown cause. So the zero of these shifts is unsure by about that much, and those from the blank were mostly more negative than the measured ones.", "threshold_shift_of_all_cells_V": {"mean": -0.994, "standard_error": 0.088, "cells": 128, "mean_from_the_stack_with_no_layer": -0.729}, "r2SCAN": {"vacuum_step_hafnia_less_silica_eV": 0.368, "slab_gap_eV": 3.487, "highest_filled_state_shares": {"O": 0.94, "Si": 0.0, "Hf": 0.05, "Ca": 0.01, "Sr": 0.0}, "lowest_empty_state_shares": {"O": 0.67, "Si": 0.31, "Hf": 0.0, "Ca": 0.02, "Sr": 0.0}, "threshold_shift_V": -1.738, "largest_force_left_eV_per_angstrom": 0.079, "dopants": {"Ca": {"effective_coordination_number": 5.06, "oxygen_bond_angstrom": 2.348, "share_of_its_oxygens_on_Si": 0.54, "share_of_its_oxygens_on_Hf": 0.57}, "Sr": {"effective_coordination_number": 5.38, "oxygen_bond_angstrom": 2.546, "share_of_its_oxygens_on_Si": 0.45, "share_of_its_oxygens_on_Hf": 0.55}}, "Si_O_Si_bridges": 42, "oxygens_on_one_Si": 11, "O_O_bonds": 0}, "structure_from_the_learned_potentials": {"cell_angstrom": [10.5, 10.5, 29.0], "elements": "O O Si O O O O Si Si O O Si O O O Si O O Si Si Si O O Si O O O Si O O Si Si O O O O O Si Si O O O Si Si O O Si O O Si O O O O O O O O O Si O Si Si O O O O Si Si O O Si Hf O O O Hf Hf O O O Hf O Hf O Hf Hf O O Hf Hf O O O O Hf O O O O Hf Hf O Hf Hf O O O O O O O O O Hf Hf Hf Hf O O O O O Hf O O Hf O O O O Hf O O O Hf Hf O O O Hf O O O Ca O Sr Ca O O Ca O O Sr O Ca O Ca O Ca", "tags": "1000101110101100011011011111001100111011010100010001010111100101000010001122121211112122222221222112121221121122111212221221111111121222112212211111111111111111", "positions_angstrom": [[9.815, 3.281, 9.628], [0.514, 7.755, 8.166], [7.578, 5.099, 6.205], [5.448, 2.96, 7.559], [1.155, 9.576, 15.643], [6.96, 9.418, 5.988], [0.832, 6.445, 12.29], [9.103, 4.535, 10.371], [2.585, 0.576, 9.568], [1.35, 4.02, 5.62], [2.722, 9.295, 13.412], [0.034, 3.964, 6.605], [1.277, 1.508, 9.641], [4.957, 9.223, 11.88], [3.249, 5.728, 5.851], [6.077, 6.374, 8.458], [7.47, 6.648, 5.631], [9.648, 5.945, 9.717], [10.205, 1.754, 9.96], [3.808, 7.034, 6.615], [5.959, 4.545, 10.627], [7.502, 4.143, 10.352], [5.039, 7.69, 5.786], [10.422, 1.792, 13.027], [8.738, 6.766, 13.096], [9.863, 1.442, 11.492], [7.561, 8.828, 10.116], [4.353, 5.269, 13.075], [6.71, 7.757, 7.892], [0.316, 5.029, 7.796], [7.052, 10.228, 9.745], [3.329, 9.291, 11.931], [4.504, 6.445, 7.989], [2.979, 3.756, 7.692], [9.514, 4.548, 11.926], [2.965, 0.207, 11.121], [2.858, 1.026, 14.658], [4.164, 3.02, 8.516], [9.973, 5.758, 12.935], [1.185, 2.835, 13.028], [4.05, 3.232, 5.368], [1.803, 6.063, 9.798], [5.555, 2.891, 5.953], [1.843, 10.306, 14.402], [9.461, 0.794, 8.799], [3.743, 1.508, 8.924], [9.966, 0.881, 7.269], [6.565, 0.624, 10.967], [0.534, 10.145, 6.957], [2.902, 4.169, 6.1], [2.411, 9.718, 8.696], [6.006, 6.126, 10.07], [6.595, 4.036, 5.44], [5.586, 4.507, 12.194], [0.008, 2.388, 6.993], [9.294, 2.186, 14.094], [7.144, 9.485, 13.193], [3.35, 5.708, 11.852], [2.622, 8.099, 11.12], [0.559, 6.25, 8.807], [9.084, 4.483, 6.039], [6.087, 10.406, 12.438], [1.488, 8.949, 7.61], [4.761, 3.753, 9.853], [8.576, 0.774, 6.459], [6.12, 1.372, 5.778], [6.996, 5.216, 7.74], [7.029, 0.372, 6.714], [2.116, 6.572, 11.322], [2.605, 8.134, 6.724], [6.599, 0.377, 8.338], [6.583, 7.89, 6.267], [1.538, 3.993, 14.84], [10.342, 5.045, 14.354], [6.565, 5.603, 23.624], [1.646, 0.355, 21.818], [4.344, 3.71, 19.515], [2.757, 9.102, 22.1], [8.534, 3.735, 17.786], [9.422, 3.853, 21.62], [7.179, 5.736, 16.056], [9.611, 3.699, 19.52], [6.286, 8.751, 16.305], [1.704, 2.17, 18.204], [4.122, 2.105, 23.588], [2.105, 5.603, 17.923], [0.17, 0.351, 23.205], [4.176, 0.356, 21.624], [9.371, 2.104, 23.579], [2.76, 2.104, 22.109], [8.007, 5.602, 22.096], [9.37, 5.607, 23.575], [6.566, 9.098, 23.624], [2.973, 2.134, 19.992], [1.314, 2.103, 23.632], [5.421, 0.349, 23.209], [4.173, 3.852, 21.625], [0.238, 9.195, 19.62], [3.087, 0.627, 17.878], [6.892, 3.85, 21.817], [4.266, 7.531, 19.511], [5.42, 7.35, 23.202], [0.658, 6.89, 18.392], [5.42, 3.851, 23.21], [8.008, 2.102, 22.102], [8.588, 5.604, 19.84], [3.301, 5.613, 19.866], [1.643, 3.853, 21.819], [6.046, 4.176, 18.521], [3.018, 9.119, 19.949], [9.42, 7.351, 21.613], [6.893, 0.351, 21.815], [0.795, 4.189, 18.616], [5.496, 9.151, 19.644], [6.956, 2.12, 18.163], [0.168, 3.852, 23.208], [6.916, 9.14, 18.186], [2.757, 5.604, 22.102], [1.312, 5.605, 23.626], [9.424, 0.356, 21.617], [8.448, 7.573, 17.824], [4.171, 7.35, 21.618], [6.565, 2.099, 23.628], [4.313, 0.376, 19.441], [0.292, 2.056, 19.787], [8.246, 2.103, 19.92], [9.656, 0.358, 19.439], [5.495, 2.052, 19.697], [2.156, 5.487, 15.968], [0.526, 0.351, 13.549], [8.298, 0.308, 17.857], [0.168, 7.352, 23.2], [8.206, 9.121, 19.961], [1.639, 7.353, 21.808], [4.123, 9.1, 23.575], [8.007, 9.101, 22.094], [7.385, 5.61, 18.007], [5.781, 0.391, 17.948], [6.891, 7.352, 21.807], [1.314, 9.099, 23.624], [9.644, 7.562, 19.483], [9.372, 9.103, 23.57], [4.121, 5.605, 23.58], [3.225, 3.724, 17.888], [8.081, 3.749, 15.242], [5.941, 6.936, 18.489], [5.108, 0.561, 15.641], [9.979, 0.874, 15.919], [0.425, 0.604, 17.844], [3.347, 7.325, 17.733], [1.717, 9.154, 17.852], [5.044, 6.491, 13.812], [3.514, 4.142, 13.904], [8.266, 7.826, 15.239], [6.737, 2.301, 16.222], [4.998, 6.872, 16.066], [5.326, 1.049, 13.212], [3.428, 2.126, 12.785], [1.024, 2.725, 16.232], [6.895, 7.576, 12.0]]}, "structure_after_r2SCAN": {"cell_angstrom": [10.5, 10.5, 29.0], "elements": "O O Si O O O O Si Si O O Si O O O Si O O Si Si Si O O Si O O O Si O O Si Si O O O O O Si Si O O O Si Si O O Si O O Si O O O O O O O O O Si O Si Si O O O O Si Si O O Si Hf O O O Hf Hf O O O Hf O Hf O Hf Hf O O Hf Hf O O O O Hf O O O O Hf Hf O Hf Hf O O O O O O O O O Hf Hf Hf Hf O O O O O Hf O O Hf O O O O Hf O O O Hf Hf O O O Hf O O O Ca O Sr Ca O O Ca O O Sr O Ca O Ca O Ca", "tags": "1000101110101100011011011111001100111011010100010001010111100101000010001122121211112122222221222112121221121122111212221221111111121222112212211111111111111111", "positions_angstrom": [[9.865, 3.326, 9.587], [0.514, 7.755, 8.166], [7.578, 5.099, 6.205], [5.448, 2.96, 7.559], [1.092, 9.689, 15.501], [6.96, 9.418, 5.988], [0.968, 6.563, 12.128], [9.134, 4.563, 10.348], [2.591, 0.575, 9.566], [1.35, 4.02, 5.62], [2.661, 9.202, 13.293], [0.034, 3.964, 6.605], [1.28, 1.501, 9.6], [5.05, 9.358, 11.931], [3.249, 5.728, 5.851], [6.077, 6.374, 8.458], [7.47, 6.648, 5.631], [9.658, 5.978, 9.688], [10.224, 1.793, 9.939], [3.808, 7.034, 6.615], [6.019, 4.536, 10.59], [7.553, 4.128, 10.286], [5.039, 7.69, 5.786], [10.604, 1.997, 12.958], [8.928, 7.034, 12.939], [9.911, 1.589, 11.484], [7.604, 8.845, 10.08], [4.53, 5.349, 13.008], [6.71, 7.757, 7.892], [0.316, 5.029, 7.796], [7.119, 10.256, 9.734], [3.426, 9.303, 11.89], [4.504, 6.445, 7.989], [2.979, 3.756, 7.692], [9.536, 4.685, 11.898], [3.005, 0.211, 11.099], [3.046, 0.916, 14.566], [4.164, 3.02, 8.516], [10.089, 5.959, 12.796], [1.37, 3.036, 12.89], [4.05, 3.232, 5.368], [1.872, 6.067, 9.711], [5.555, 2.891, 5.953], [1.914, 10.321, 14.276], [9.461, 0.794, 8.799], [3.743, 1.508, 8.924], [9.966, 0.881, 7.269], [6.673, 0.705, 10.922], [0.534, 10.145, 6.957], [2.902, 4.169, 6.1], [2.411, 9.718, 8.696], [6.039, 6.122, 10.058], [6.595, 4.036, 5.44], [5.708, 4.504, 12.16], [0.008, 2.388, 6.993], [9.54, 2.434, 14.062], [7.327, 9.609, 13.084], [3.45, 5.675, 11.797], [2.902, 8.076, 10.984], [0.559, 6.25, 8.807], [9.084, 4.483, 6.039], [6.219, 10.533, 12.423], [1.488, 8.949, 7.61], [4.79, 3.758, 9.838], [8.576, 0.774, 6.459], [6.12, 1.372, 5.778], [6.996, 5.216, 7.74], [7.029, 0.372, 6.714], [2.285, 6.594, 11.205], [2.605, 8.134, 6.724], [6.599, 0.377, 8.338], [6.583, 7.89, 6.267], [1.765, 4.389, 14.677], [10.481, 5.304, 14.224], [7.089, 6.162, 23.392], [2.17, 0.914, 21.586], [4.829, 4.282, 19.285], [3.281, 9.661, 21.868], [9.002, 4.27, 17.541], [9.947, 4.413, 21.388], [7.637, 6.294, 15.83], [10.101, 4.246, 19.285], [6.802, 9.31, 16.092], [2.208, 2.691, 18.022], [4.647, 2.664, 23.357], [2.578, 6.119, 17.648], [0.695, 0.911, 22.974], [4.7, 0.915, 21.392], [9.896, 2.664, 23.348], [3.284, 2.664, 21.877], [8.531, 6.162, 21.865], [9.894, 6.167, 23.344], [7.091, 9.657, 23.393], [3.476, 2.684, 19.756], [1.838, 2.662, 23.401], [5.946, 0.909, 22.978], [4.698, 4.411, 21.393], [0.745, 9.723, 19.442], [3.646, 1.172, 17.636], [7.417, 4.41, 21.586], [4.756, 8.061, 19.266], [5.944, 7.909, 22.971], [1.193, 7.419, 18.233], [5.945, 4.41, 22.978], [8.533, 2.661, 21.87], [9.106, 6.151, 19.598], [3.797, 6.163, 19.629], [2.168, 4.412, 21.587], [6.549, 4.776, 18.364], [3.528, 9.654, 19.688], [9.945, 7.911, 21.381], [7.417, 0.911, 21.583], [1.284, 4.708, 18.362], [6.0, 9.665, 19.443], [7.421, 2.691, 17.984], [0.692, 4.412, 22.976], [7.421, 9.658, 17.984], [3.281, 6.164, 21.871], [1.837, 6.165, 23.395], [9.949, 0.916, 21.386], [8.974, 8.104, 17.596], [4.695, 7.91, 21.387], [7.09, 2.658, 23.397], [4.836, 0.906, 19.238], [0.788, 2.605, 19.564], [8.755, 2.66, 19.699], [10.169, 0.89, 19.239], [5.981, 2.62, 19.478], [2.358, 5.937, 15.705], [0.716, 0.53, 13.379], [8.829, 0.875, 17.627], [0.692, 7.912, 22.968], [8.721, 9.678, 19.722], [2.164, 7.912, 21.576], [4.647, 9.66, 23.343], [8.531, 9.661, 21.863], [7.894, 6.171, 17.773], [6.329, 0.91, 17.803], [7.415, 7.911, 21.576], [1.839, 9.659, 23.393], [10.152, 8.098, 19.27], [9.896, 9.663, 23.338], [4.646, 6.165, 23.348], [3.723, 4.274, 17.634], [8.4, 4.214, 15.061], [6.453, 7.513, 18.235], [5.367, 1.1, 15.638], [10.344, 1.287, 15.888], [1.0, 1.076, 17.685], [3.858, 7.816, 17.444], [2.188, 9.63, 17.674], [5.248, 6.628, 13.613], [3.739, 4.242, 13.895], [8.876, 8.406, 15.014], [7.001, 2.893, 16.087], [5.559, 7.429, 15.831], [5.51, 1.221, 13.171], [3.538, 2.191, 12.792], [1.442, 3.117, 16.052], [6.965, 7.66, 12.028]]}, "run_times": ["melt and quench of 2 cells with the learned potential PET-MAD, 64 runs (160 atoms): 1,913 to 5,039 s each on 4 vCPUs (AMD EPYC, Intel Xeon).", "r²SCAN relaxation, 128 runs (160 atoms): 140 to 830 s each on 16 vCPUs (AMD EPYC, Intel Xeon).", "HSE06 single point, 4 runs (160 atoms): 437 to 638 s each on 16 vCPUs (AMD EPYC)."]}